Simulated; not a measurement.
{"formula": "BaIn2O4", "space_group": "P2_1/c", "property": "relaxed structure and ground state", "method": {"name": "PBEsol", "program": "VASP 6.6.1", "in_general": "The crystal is relaxed with density functional theory in VASP, a plane-wave PAW code, using PBEsol, a GGA functional, with spin. DFT starts from a learned potential's guess (PET-MAD or PET-OMat) where that lies near the starting structure, and from the starting structure too where the guess goes far. A few collinear magnetic orders are tried wherever a moment survives, and the relaxation keeps the starting symmetry unless such an order lowers it. All this is at 0 K, for perfectly ordered crystals, without zero-point energy, spin–orbit coupling, a Hubbard U or long-range dispersion forces. VASP gives the energies, forces and stresses, and our own optimiser moves the atoms and the cell, with the stress corrected for the finite cutoff."}, "values": {"volume_Å3_per_atom": 14.68, "density_g_per_cm3": 6.96, "formation_energy_eV_per_atom": -1.965, "band_gap_eV": 1.36, "least_direct_gap_eV": 1.36, "magnetic_order": "none"}, "structure": {"cell": {"a": 10.395, "b": 5.833, "c": 14.416, "beta": 109.89}, "sites": [["Ba", "4e", 0.0792, 0.2453, 0.4397], ["Ba", "4e", 0.2439, 0.7445, 0.3086], ["In", "4e", 0.0826, 0.2448, 0.1868], ["In", "4e", 0.2728, 0.7484, 0.5693], ["In", "4e", 0.379, 0.2452, 0.6924], ["In", "4e", 0.4443, 0.2457, 0.4452], ["O", "4e", 0.0097, 0.0247, 0.2712], ["O", "4e", 0.0905, 0.691, 0.446], ["O", "4e", 0.1883, 0.0433, 0.6131], ["O", "4e", 0.2154, 0.508, 0.6553], ["O", "4e", 0.2825, 0.197, 0.816], ["O", "4e", 0.3664, 0.5779, 0.9781], ["O", "4e", 0.4184, 0.0531, 0.0651], ["O", "4e", 0.4626, 0.5967, 0.1896]], "relaxed_in": "PBEsol", "starting_structure": "a calculated one from the Materials Project", "before_relaxation": {"space_group": "P2_1/c", "cell": {"a": 10.577, "b": 5.93, "c": 14.674, "beta": 109.97}, "sites": [["Ba", "4e", 0.0797, 0.2437, 0.4388], ["Ba", "4e", 0.2447, 0.7424, 0.3093], ["In", "4e", 0.0822, 0.2426, 0.1863], ["In", "4e", 0.2733, 0.7492, 0.5704], ["In", "4e", 0.3788, 0.2457, 0.6939], ["In", "4e", 0.4443, 0.2461, 0.4468], ["O", "4e", 0.0093, 0.0172, 0.2682], ["O", "4e", 0.0907, 0.6934, 0.4469], ["O", "4e", 0.1883, 0.0432, 0.6146], ["O", "4e", 0.2167, 0.5073, 0.6556], ["O", "4e", 0.2835, 0.2016, 0.8177], ["O", "4e", 0.3674, 0.5788, 0.9798], ["O", "4e", 0.4186, 0.0523, 0.0652], ["O", "4e", 0.4602, 0.5962, 0.1917]]}}, "notes_on_the_results": {"notes": ["Relaxed BaIn₂O₄: space group P2_1/c, 56 atoms in the primitive cell, 14.68 Å³ per atom, 6.96 g/cm³", "Neighbours: Ba1 has 11 O at 2.60 to 3.41 Å [1 more O at 3.57 Å]. Ba2 has 9 O at 2.56 to 3.39 Å [1 more O at 3.54 Å]. In1 has 6 O at 2.08 to 2.30 Å [InO₆ octahedron, uneven bonds, angles 79 to 96°]. In2 has 6 O at 2.09 to 2.33 Å [InO₆ octahedron, uneven bonds, angles 78 to 105°]. In3 and In4 have 6 O at 2.07 to 2.60 Å. O1 has 2 In at 2.08 and 2.09 Å (161° apart) and 4 Ba (3 at 2.62 to 2.83 and 1 at 3.29 Å). O2 has 2 In at 2.14 and 2.16 Å (162° apart) and 4 Ba at 2.60 to 3.24 Å. O3 and O4 have 3 In at 2.09 to 2.25 Å and 3 Ba (1 at 2.57 to 2.64 and 2 at 3.12 to 3.32 Å). O5 has 3 In (1 at 2.07, 1 at 2.30 and 1 at 2.34 Å) and 3 Ba (1 at 2.60, 1 at 3.21 and 1 at 3.28 Å). O6 has 3 In (2 at 2.14 and 1 at 2.17 Å) and 2 Ba at 2.56 and 3.41 Å. O7 has 4 In (1 at 2.18 and 3 at 2.33 Å). O8 has 4 In at 2.13 to 2.60 Å and 1 Ba at 3.39 Å. The shortest In–In distance is 3.02 Å, Ba–In 3.42 Å and Ba–Ba 3.98 Å.", "Formation energy: −1.965 eV per atom, from bcc Ba (space group Im-3m), tetragonal In (space group I4/mmm) and O₂ molecules.", "Magnetism: no moments survive from a start with parallel spins.", "Band gap (PBEsol): 1.36 eV, direct, at Γ."]}, "run_times": {"this_calculation": ["The learned potential PET-MAD, first guess at the structure, which DFT may not use (56 atoms): 16 s on 4 vCPUs (Intel Xeon).", "VASP, PBEsol single point, 2 runs (56 atoms): 22 min (30 k-points) and 23 min (8 k-points, spin-polarised, light settings) on 32 vCPUs (AMD EPYC).", "The learned potential PET-OMat, finite-difference Hessian to precondition DFT's relaxation (56 atoms): 21 s on 4 vCPUs (AMD EPYC).", "VASP, PBEsol relaxation (56 atoms, 8 k-points, 3 steps): 27 min on 32 vCPUs (AMD EPYC).", "VASP, PBEsol single point with band energies (56 atoms, 12 k-points, bands at 62 k-points): 84 min on 32 vCPUs (AMD EPYC).", "Together these used 83 vCPU-hours."]}}